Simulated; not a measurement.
{"formula": "MnH2P4O12", "space_group": "P2_1/c", "property": "altermagnetism and spin splitting", "method": {"name": "r²SCAN+U (U = 1.7 eV on Mn)", "program": "dft", "known_error": "Its classing of a given order agreed with a second analysis for all 137 antiferromagnets in our tests, and r²SCAN overstated the largest splitting by 40% in the one metal that we set against photoemission (Yang et al., arXiv:2405.12575)."}, "notes": ["These values belong to the calculated collinear order, which may well not be the real one, and another order would have others.", "The remaining notes are on the crystal's structure and ground state.", "In our tests on oxides of divalent Mn or Ni, the gap in r²SCAN with a U was mostly too narrow, by up to 1.8 eV.", "r²SCAN+U can choose the wrong magnetic order, or give one to a crystal that really has none."], "caution": "Some of these results are doubtful; see the notes after them.", "structure": {"cell": {"a": 5.475, "b": 9.264, "c": 8.826, "beta": 92.34}, "sites": [["Mn", "2a", 0, 0, 0], ["H", "4e", 0.1693, 0.0418, 0.3314], ["P", "4e", 0.2832, 0.7178, 0.7941], ["P", "4e", 0.3762, 0.2216, 0.4467], ["O", "4e", 0.1321, 0.6827, 0.3809], ["O", "4e", 0.1582, 0.1233, 0.4079], ["O", "4e", 0.1728, 0.5863, 0.7204], ["O", "4e", 0.3195, 0.1239, 0.9594], ["O", "4e", 0.4223, 0.6875, 0.1724], ["O", "4e", 0.5067, 0.6557, 0.9008]], "relaxed_in": "r²SCAN+U (U = 1.7 eV on Mn)", "starting_structure": "a guess, made by putting other elements into another crystal's structure, and relaxing or resizing it with learned potentials"}, "values": {"is_altermagnet": true, "largest_spin_moment_within_a_sphere_μB": 4.28, "wave_type": "d", "mean_splitting_in_the_top_1_eV_of_filled_states_eV": 0.003, "mean_splitting_in_the_bottom_1_eV_of_empty_states_eV": 0.008, "largest_splitting_in_those_filled_states_eV": 0.011, "is_clearly_below_other_sorts_of_order": false, "best_other_order_less_best_altermagnet_meV_per_magnetic_atom": 0.0}, "ground_state": {"method": "r²SCAN+U", "program": "dft", "energy_above_hull_meV_per_atom": 0, "magnetic_order": "antiferromagnetic"}, "notes_on_the_results": {"notes": ["In the calculated order, spins are parallel out to 5.48 Å, and opposed in all of the Mn–Mn pairs at 6.40 Å and in all at 8.30 Å. The real crystal's pattern can be another.", "It is an altermagnet, of d-wave type. No translation or inversion takes one spin's atoms to the other's, but a twofold screw rotation does. So the two spins' bands are split, with a sign that changes across two surfaces through Γ. Of the orders that were searched, the best that isn't an altermagnet lies within 0.5 meV per Mn of it, which is too close to rank. That compares the best order of each sort on the structure and k-points of the search's rougher runs, and so leaves out what each gains by relaxing. An order that alternates from cell to cell is no altermagnet. For each of the 7 distinct ways to double the cell, the one that is most like this order was also run, with no atom moved from this order's own relaxed structure. The lowest of those, which alternates across the (100) planes, lies within 0.5 meV per Mn of it, which is too close to rank. The energy that is given for the best other order counts the lowest of the doubled cells too.", "The splittings leave out spin–orbit coupling, and are between each band and the same band of the other spin at its k-point. A mean splitting is over a mesh of 251 k-points that is skewed to keep off the planes where symmetry allows no splitting. The largest splitting found in the top 1 eV of the filled states is 0.011 eV, between −0.48 and −0.47 eV from the valence top, at a point near k = (0.11, 0.27, 0.12). Bands are paired in order of energy, which understates a splitting where they cross. Here k is in the reciprocal axes of the conventional cell."]}, "run_times": {"this_property": ["r²SCAN+U single point with band energies (38 atoms, 90 k-points, bands at 125 k-points, spin-polarised): 2.6 min on 16 vCPUs (Intel Xeon).", "r²SCAN+U single point, 8 runs (spin-polarised): from 28 s to 87 s (both of those: 76 atoms, 24 k-points) on 16 vCPUs (Intel Xeon), summing to 6.8 min.", "Together these used 2.5 vCPU-hours."]}}